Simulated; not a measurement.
{"formula": "SrNb2V2O11", "space_group": "Cm", "property": "Seebeck coefficient against doping and temperature", "of": {"carriers": "holes"}, "method": {"name": "Boltzmann equation at a constant relaxation time, on HSE06's bands with spin–orbit coupling, as our own script fitted them to its levels and r²SCAN's", "program": "The DFT code and BoltzTraP2 26.3.1", "known_error": "In our only tests with gaps over 1 eV in r²SCAN, on three oxides and TiCoSb, whose gaps reach 2.2 eV, it fell short of all 14 measured coefficients, typically by a third. Our checks add no k-points between the lines that a note describes, so a value can occasionally be off by several times what they show, above all where many bands cross near an edge, as in a supercell."}, "notes": ["Each mass is that of one parabolic band with as many holes and the same conductivity or Seebeck coefficient.", "While one sign of carrier conducts, the coefficient depends on how the relaxation time changes with energy, and not on its length. The second set of values has scattering in proportion to the density of states, which in doped crystals missed measurements by more, nearly always falling short, and sometimes had the wrong sign.", "Doping only moves the Fermi level in the static crystal's bands, which is crude at 10²¹ per cm³. Phonon drag and polarons are left out, and whether the crystal can be so doped or so heated isn't calculated.", "The remaining notes are on the crystal's structure and ground state.", "In our tests on thirteen oxides of pentavalent V, the gap in r²SCAN was from 13% narrower than the measured one to 30% wider, and more often wider."], "caution": "Some of these results are doubtful; see the notes after them.", "values": {"net_doping_per_cm3": [1e+18, 1e+19, 1e+20, 1e+21], "seebeck_coefficient_microvolt_per_K": {"300 K": [651, 452, 258, 100], "600 K": [752, 554, 357, 177], "900 K": [810, 612, 414, 224]}, "seebeck_coefficient_with_scattering_by_density_of_states_microvolt_per_K": {"300 K": [611, 413, 216, 31], "600 K": [685, 487, 289, 105], "900 K": [744, 546, 348, 161]}, "seebeck_coefficient_by_axis_microvolt_per_K": {"best conducting": {"300 K": [661, 463, 269, 106], "600 K": [751, 553, 356, 168], "900 K": [799, 601, 403, 210]}, "second": {"300 K": [628, 429, 232, 71], "600 K": [741, 543, 347, 183], "900 K": [822, 623, 427, 244]}, "third": {"300 K": [732, 536, 356, 198], "600 K": [849, 650, 452, 248], "900 K": [873, 675, 476, 274]}}, "conductivity_over_relaxation_time_1e18_per_ohm_m_s": {"300 K": [0.0098, 0.097, 0.96, 8.2], "600 K": [0.0077, 0.076, 0.75, 6.7], "900 K": [0.0062, 0.062, 0.61, 5.7]}, "conductivity_over_relaxation_time_by_axis_1e18_per_ohm_m_s": {"best conducting": {"300 K": [0.018, 0.18, 1.8, 18], "600 K": [0.015, 0.15, 1.5, 14], "900 K": [0.012, 0.12, 1.2, 11]}, "second": {"300 K": [0.01, 0.1, 1.0, 6.2], "600 K": [0.0068, 0.068, 0.66, 5.4], "900 K": [0.0055, 0.055, 0.54, 5.0]}, "third": {"300 K": [0.00051, 0.0051, 0.052, 0.94], "600 K": [0.00095, 0.0095, 0.097, 1.1], "900 K": [0.0011, 0.011, 0.11, 1.2]}}, "fermi_level_below_the_valence_band_top_eV": {"300 K": [-0.14, -0.08, -0.01, 0.09], "600 K": [-0.33, -0.21, -0.09, 0.05], "900 K": [-0.55, -0.38, -0.2, 0.0]}, "conductivity_mass_in_electron_masses": {"300 K": [2.9, 2.9, 2.9, 3.4], "600 K": [3.7, 3.7, 3.7, 4.2], "900 K": [4.6, 4.6, 4.6, 5.0]}, "seebeck_mass_in_electron_masses": {"300 K": [3.4, 3.4, 3.4, 3.6], "600 K": [3.7, 3.7, 3.7, 3.9], "900 K": [3.9, 3.9, 3.9, 3.9]}, "highest_power_factor_over_relaxation_time_1e10_W_per_m_K2_s": {"300 K": 8.5, "600 K": 21, "900 K": 29}, "doping_at_that_power_factor_per_cm3": {"300 K": 6e+20, "600 K": 1e+21, "900 K": 1e+21}, "seebeck_coefficient_at_that_power_factor_microvolt_per_K": {"300 K": 130, "600 K": 177, "900 K": 224}, "gap_of_these_bands_eV": 3.68}, "structure": {"cell": {"a": 9.526, "b": 5.552, "c": 9.504, "beta": 109.22}, "sites": [["Sr", "2a", 0, 0, 0], ["Nb", "2a", 0.0863, 0, 0.3896], ["Nb", "2a", 0.8271, 0, 0.6116], ["V", "2a", 0.3659, 0, 0.185], ["V", "2a", 0.5735, 0, 0.8157], ["O", "2a", 0.2326, 0, 0.2714], ["O", "2a", 0.2718, 0, 1.0063], ["O", "2a", 0.5986, 0, -0.0057], ["O", "2a", 0.7466, 0, 0.7896], ["O", "2a", 0.9269, 0, 0.4687], ["O", "4b", 0.192, 0.2505, 0.5164], ["O", "4b", 0.4745, 0.2593, 0.2262], ["O", "4b", 0.4743, 0.2592, 0.7445]], "relaxed_in": "r²SCAN", "starting_structure": "a calculated one from the Open Quantum Materials Database"}, "ground_state": {"method": "r²SCAN", "program": "dft", "energy_above_hull_meV_per_atom": 0, "magnetic_order": "none"}, "notes_on_the_results": {"notes": ["The bands are r²SCAN's, corrected by a fit to HSE06's own levels at 38 k-points. Near the edges the fit misses a point that is left out of it by about 2 meV, on average.", "The bands have a gap of 3.68 eV, against a gap of 2.71 eV in r²SCAN with spin–orbit coupling.", "Within 0.3 eV of their top, the valence bands have maxima at Γ (one valley), at the zone-boundary point k = (0, 0, 0.5) (one valley, 0.14 eV lower), at the zone-boundary point k = (0.5, 0.5, −0.5) (2 valleys, 0.14 eV lower) and at Γ (one valley, 0.22 eV lower). Here k is in the reciprocal axes of the conventional cell. Valleys with a barrier of under 15 meV between them count as one. Where two bands cross, the interpolation can make the crossing look like a valley.", "The sums count the calculated bands' states within 1.2 eV of the band edges, with BoltzTraP2's limit on the Fermi function's argument (fd._FD_XMAX) set to 60. For the second set, our script finds the mean squared velocity at each energy in bins of 0.005 meV, on up to eight randomly shifted k-meshes.", "BoltzTraP2 interpolated the bands from 385 k-points that symmetry leaves distinct, and misses further points near the edges by about 1 meV. The crystal's lattice planes lie up to 9.0 Å apart, so each k-point near a band edge was put on a line of 12 across the zone, at right angles to those planes. As a check, the sums were repeated with lines of half as many, and with a Fourier series that is smoother from one line to the next, each time with other random shifts. That changes the given tables of Seebeck coefficients and conductivities by 2% or less, with a coefficient's size taken as at least 86 μV/K and at most 500.", "The values without an axis are for grains of all orientations side by side. In so low a symmetry the axes are the conductivity's principal ones, which are found anew at each doping and temperature. It can conduct under 5% as well along the third as it does at best, so the coefficient there is of little use.", "The highest power factor is sought among the dopings of 10¹⁷ to 10²¹ per cm³ that give the coefficient the carriers' own sign, and leave the Fermi level within 0.5 eV of the gap. At 600 and 900 K it is still rising at one of those limits."]}, "run_times": {"this_property": ["r²SCAN+SOC single point with band energies, 7 runs (16 atoms, 32 k-points): from 23 s (bands at 8 k-points) to 66 s (bands at 88 k-points) on 16 vCPUs, summing to 5.6 min.", "Gaussian-process model of a hybrid's correction to the bands, 3 runs: 2 s each on 4 vCPUs (AMD EPYC), summing to 6 s.", "HSE06+SOC single point with band energies, 2 runs (16 atoms, 18 k-points, light settings): 4.0 min (bands at 12 k-points) and 4.1 min (bands at 18 k-points) on 16 vCPUs (AMD EPYC).", "BoltzTraP2, band interpolation and Boltzmann transport, 3 runs (16 atoms, 24 bands): from 37 s to 44 s (both of those: 385 irreducible k-points) on 4 vCPUs (AMD EPYC), summing to 2.0 min.", "BoltzTraP2, band interpolation and search for valleys (16 atoms, 24 bands, 128 irreducible k-points): 5 s on 4 vCPUs (AMD EPYC).", "Together these used 3.8 vCPU-hours."]}}